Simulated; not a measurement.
{"formula": "Yb2Cu(BO3)2", "space_group": "C2/m", "property": "orbital make-up of the electronic states", "method": {"name": "r²SCAN, with Löwdin's projections of the states", "program": "our DFT code", "known_error": "In our tests on 61 crystals, our DFT code and VASP agreed within 0.05 eV on a centre and 1 point on a share nine times in ten, but another choice of orbitals often changes a share by 10 to 60% of itself, and typically moves a centre by 0.1 eV, or by 0.3 for an early metal's d and 0.7 for a metal's p."}, "notes": ["Our DFT code projects the states on free atoms' orbitals, made orthogonal by Löwdin's method, and our own script averages over energy, so counts and shares are approximate.", "A shell's centre is the mean energy of the middle 80% of its filled states, over all its element's atoms, and its marks are the means around their 10% and 90% points. Its count includes its share of the bonds, so a formally empty shell has one too.", "What a shell has below the lowest energy that is counted, as in the 2s bands of N, O and F, is left out, so its count can be short.", "Energies are from the Fermi level, and states are counted down to −12 eV. A shell may have gaps between its marks, so its centre is a mean and needn't be a level. Weight in a distant band can pull a mark far out, and the centre too.", "Densities of states are of both spins, and are converged to about 5%, except beside narrow peaks and in dips. Those at the Fermi level are averaged over about 0.1 eV, so beside a steep edge they take in its tail.", "The rest of the states lies in shells that aren't named, such as most elements' outer s, or in no orbital, as between the atoms. Most metals' empty p shells aren't projected on, so their neighbours' counts and shares take in part of that weight.", "The d shell of Yb is wide enough to take in part of the neighbours' states, so its weight in the filled states and at the Fermi level can be too high.", "These states are calculated without spin–orbit coupling, which would split Yb 4f.", "The remaining notes are on the crystal's structure and ground state.", "r²SCAN binds trivalent Yb too weakly, by about 0.6 eV for each Yb atom beyond its usual error, and divalent YbCl₂ by 0.4, in our tests against measurement. It also puts Yb's filled 4f levels too high, which narrows the gap of a compound of divalent Yb or closes it. r²SCAN binds monovalent Cu in oxides too weakly against divalent Cu and the metal, by about 0.1 eV for each Cu atom in our test against measurement. So it makes Cu₂O unstable against CuO and Cu, though the real one is stable.", "r²SCAN can give a metal moments that are too large, or that the real one lacks, and can choose the wrong order."], "caution": "The crystal's structure or ground state is in some doubt; see the notes after the results.", "structure": {"cell": {"a": 9.228, "b": 4.936, "c": 5.702, "beta": 114.77}, "sites": [["Yb", "4i", 0.2012, 0, 0.7], ["Cu", "2a", 0, 0, 0], ["B", "4i", 0.4853, 0, 0.2581], ["O", "4i", 0.3232, 0, 0.1491], ["O", "8j", 0.0729, 0.2627, 0.3133]], "relaxed_in": "r²SCAN", "starting_structure": "a calculated one from the Alexandria database"}, "values": {"filled_shells": {"Yb 5d": {"electrons_per_atom": 0.9, "centre_eV": -6.23, "lower_mark_eV": -8.8, "upper_mark_eV": -3.4}, "Yb 4f": {"electrons_per_atom": 13.5, "centre_eV": -0.93, "lower_mark_eV": -1.3, "upper_mark_eV": -0.5}, "Cu 3d": {"electrons_per_atom": 9.7, "centre_eV": -1.82, "lower_mark_eV": -3.6, "upper_mark_eV": -0.7}, "B 2p": {"electrons_per_atom": 1.1, "centre_eV": -7.65, "lower_mark_eV": -8.7, "upper_mark_eV": -5.6}, "O 2p": {"electrons_per_atom": 4.9, "centre_eV": -5.93, "lower_mark_eV": -8.6, "upper_mark_eV": -3.8}}, "states_at_the_fermi_level_per_eV_per_atom": 1.06, "mean_states_per_eV_per_atom_in_ranges_from_the_fermi_level": {"−1.5 to 0 eV": 1.64, "−0.3 to 0 eV": 0.48, "0 to 0.3 eV": 0.3, "0 to 1.5 eV": 0.061}, "shares_at_the_fermi_level_percent": {"Yb 4f": 87, "Cu 3d": 8, "O 2p": 4, "the rest": 1}, "states_at_the_fermi_level_per_eV_per_atom_of_its_element": {"Yb 5d": 0.02, "Yb 4f": 5.03, "Cu 3d": 0.98, "B 2p": 0.007, "O 2p": 0.076}}, "ground_state": {"method": "r²SCAN", "program": "our DFT code", "energy_above_hull_meV_per_atom": 211, "magnetic_order": "ferromagnetic", "kind_of_order_is_decided_in_this_method": false}, "notes_on_the_results": {"notes": ["Within 1.5 eV of the Fermi level the density of states, per eV and atom and averaged over about 0.1 eV, is highest (7.25) at −1.00 eV. It stays above half of that from −1.13 to −0.93 eV. Within 1.5 eV of the Fermi level it is lowest (0.000) at +0.95 eV.", "The remaining notes are on the crystal's structure and ground state.", "The magnetic order is undecided, since the lowest states are too close to rank with confidence.", "The ground state's Fermi level lies about 0.1 eV below a gap of about 1.6 eV, with 1 hole between them for every 11 atoms.", "With an open 4f shell on Yb, the crystal may really have a gap: in our tests r²SCAN left none in NaYbS₂, to which HSE06 gave 2.2 eV."]}, "run_times": {"this_property": ["Our DFT code, r²SCAN single point with density of states (11 atoms, 567 k-points, 3,328-point k-mesh for the density of states, spin-polarised): 2.9 min on 16 vCPUs (Intel Xeon)."]}}